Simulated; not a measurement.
{"formula": "C", "crystal": "diamond", "space_group": "Fd-3m", "property": "how much a point defect lowers the lattice thermal conductivity", "of": {"defect": "F on C's site", "site": "8a (0.125, 0.125, 0.125)", "charge": -1, "unpaired_electrons": 2, "guest's_distance_from_that_site_in_r²SCAN_Å": 0.47, "masses_amu": {"F": 19.0, "C": 12.0}, "1e20_per_cm3_as_percent_of_the_atoms": 0.056}, "series": ["Defects on C's site in diamond, at a charge of −1, as scatterers of heat", "F on C's site in diamond, at each charge, as a scatterer of heat", "F on C's site in different crystals, at a charge of −1, as a scatterer of heat"], "method": {"programs": "VASP 6.6.1 for the forces, phono3py 4.13 for three-phonon scattering and the Boltzmann equation, FourPhonon 1.3 for four-phonon scattering, and our own scripts for the sum over the three lowest branches, isotope scattering (by Tamura's formula), relaxations, force constants and T-matrix", "steps": ["The defect's spin and starting structure were taken from a separate search of ours in VASP, among several structures.", "It was relaxed in r²SCAN in supercells of 64 and 216 sites, and from r²SCAN's structure in HSE06 and in PBEsol in 64, each at that method's own lattice constants, in a uniform background charge, with its spin held. Since one k-point can distort a defect in the small supercell, r²SCAN relaxed it there with 4 symmetric ones, and the force that one alone then leaves was taken out of the other two methods' relaxations. Its distances and stretching constants are given for the large supercell in r²SCAN, and for the small one in the other two. ", "In each of those, force constants were calculated for the guest and its first neighbours, and for any far-moved or spin-bearing atoms and their neighbours, by moves of ±0.02 Å, with symmetry used for equivalent atoms. In r²SCAN's small supercell that was done for the nearest 17 atoms, out to about the second neighbours, and every method takes the outer ones' part from there. HSE06 and PBEsol take the change from the small supercell to the large one from r²SCAN. Further out, to about 7 Å, the change in the force constants comes from the defect's strain and the pure crystal's third-order constants.", "Each phonon's rate of scattering is the T-matrix's, which holds to all orders for one defect in an endless crystal (after Mingo and others, 2010). It's averaged over the defect's orientations, multiplied by the concentration, and added to the phonon's other rates. A rate that is given for a frequency is a weighted mean over the phonons within about 12% of it, each scaled to it as the fourth power (or within about 20% and as the square, for the pure crystal's). So near a sharp resonance it can be far from the rate at that very frequency. Mass and bonds interfere, so their separate parts don't add up to the whole. A resonance here is a frequency at which one scattering channel's phase shift rises through an odd multiple of π/2, where that channel scatters as strongly as it can. It may be sharp or very broad, and is counted only if the shift goes on by at least 0.1π before it falls back. The shifts are found with the crystal's spectrum smoothed over about 0.2% of its highest frequency, so a resonance that needs a sharper feature of that spectrum, such as a flat band's edge, isn't counted. In 200 tests on coarser grids of frequencies and wavevectors, 96% gave the same result within 3%. In the others the lowest resonance moved by up to 60%, or was found on only one grid.", "The pure crystal was relaxed in each method, at 0 K and with no thermal expansion. HSE06's was relaxed in r²SCAN with the hybrid's change in the forces and stress added, as found in a supercell of 64 atoms.", "Its harmonic force constants come from moving each atom by ±0.02 Å, in r²SCAN in a supercell of 216 atoms. HSE06's and PBEsol's are those, plus the method's own difference from r²SCAN in 64 atoms. Each supercell has one k-point, away from Γ, and a cutoff of 420 eV.", "Its third- and fourth-order constants were fitted to the forces in small, randomly shaken supercells, in r²SCAN and in PBEsol. HSE06 has no fit of its own. It takes r²SCAN's, with the third order multiplied by 1.06, the ratio of the two methods' cubic forces in one shaken supercell.", "The conductivity is the lattice's alone, with three-phonon, four-phonon and natural isotope scattering, and is a mean over directions unless one is named. Relaxation times were summed over a mesh of 29,791 wavevectors, except in the three lowest branches, which our own script summed over 6,000 distinct ones that crowd towards Γ. There the three- and four-phonon rates are interpolated, with the three-phonon ones near Γ calculated on meshes two and four times as fine. For longer waves than were calculated, both are taken to fall as the square of the frequency. What the full solution of the Boltzmann equation adds to the relaxation times' result was taken from a mesh of 9,261 wavevectors, and the tunnelling between branches was added."], "known_error": "This method missed our pass mark against measurements at 300 K. For 11 impurities that give few free carriers, r²SCAN's added thermal resistivity is typically off by a factor of 1.6, either way, where the mark was 1.5. The worst three are off by 2.5 to 3, and the conductivity itself typically by 22%. Of 21 pairs of their samples that differ clearly, 15 are in the right order. A twelfth impurity gave no result. It's much worse for dopants that give free carriers. For five in Si, 3C-SiC and GaN, the measured added resistivity is typically four times r²SCAN's, and can be far more, probably because the carriers' own scattering is left out. So these values aren't those of a crystal with that many free carriers. The change in the force constants is cut off beyond the nearest atoms, in every method alike. Against r²SCAN's own forces for a frozen sound wave, on ten dopants, that put the bonds' part of the scattering off by about 10% in the middle of the acoustic band, and by a typical factor of 1.5 (2.7 at worst) at the lowest frequencies tested, either way. Against published calculations of 12 defects, r²SCAN's added resistivity is within 40% for nine. For three shallow dopants it's about two to four times smaller than theirs, which we haven't explained."}, "results": {"r²SCAN": {"mean_conductivity_at_300_K_without_free_carriers_W_per_m_K": {"pure": 2250, "1e17 per cm³": 2230, "1e18 per cm³": 2100, "1e19 per cm³": 1460, "1e20 per cm³": 554, "1e21 per cm³": 196}, "defects_per_cm3_that_lower_it_by": {"a tenth": 1.6e+18, "half": 2.1e+19}, "with_1e20_defects_per_cm3": {"fall_at_300_K_percent": 75, "added_thermal_resistivity_at_300_K_m_K_per_kW": 1.4, "conductivity_at_300_K_with_part_of_the_scattering_W_per_m_K": {"the change of mass alone": 1530, "the change of the bonds alone": 588}, "other_conductivities_W_per_m_K": {"at 200 K": {"pure": 4770, "with_defects": 1050}, "at 400 K": {"pure": 1540, "with_defects": 464}, "at 600 K": {"pure": 964, "with_defects": 401}, "with boundaries that limit free paths to 20 nm, at 300 K": {"pure": 77.9, "with_defects": 61.6}, "with boundaries that limit free paths to 100 nm, at 300 K": {"pure": 314, "with_defects": 160}, "with boundaries that limit free paths to 1000 nm, at 300 K": {"pure": 1220, "with_defects": 300}}, "below_which_half_of_the_heat_is_carried_by_relaxation_times_at_300_K": {"frequency_THz": {"pure": 14}, "free_path_nm": {"pure": 500}}, "mean_scattering_rates_of_phonons_at_300_K_per_ns": {"4 THz": {"by_the_defects": 0.73, "by_their_mass_alone": 0.015, "by_their_bonds_alone": 0.6, "in_the_pure_crystal": 4.3}, "6 THz": {"by_the_defects": 17, "by_their_mass_alone": 0.082, "by_their_bonds_alone": 4.8, "in_the_pure_crystal": 8.7}, "8 THz": {"by_the_defects": 66, "by_their_mass_alone": 0.3, "by_their_bonds_alone": 200, "in_the_pure_crystal": 13}, "12 THz": {"by_the_defects": 150, "by_their_mass_alone": 2.3, "by_their_bonds_alone": 120, "in_the_pure_crystal": 19}, "16 THz": {"by_the_defects": 130, "by_their_mass_alone": 16, "by_their_bonds_alone": 140, "in_the_pure_crystal": 21}, "24 THz": {"by_the_defects": 120, "by_their_mass_alone": 26, "by_their_bonds_alone": 120, "in_the_pure_crystal": 40}}}, "lowest_resonance": {"frequency_THz": 7.0}, "the_guest's_neighbours": [{"to": "1 C", "distance_Å": 1.34, "stretching_constant_eV_per_Å2": 25.7}, {"to": "3 C", "distance_Å": 2.02, "stretching_constant_eV_per_Å2": 8.2}], "C's_neighbours_in_the_pure_crystal": [{"to": "4 C", "distance_Å": 1.54, "stretching_constant_eV_per_Å2": 13.8}], "principal_stiffnesses_against_moving_that_atom_alone_eV_per_Å2": {"F": [9.4, 9.4, 45.9], "C in the pure crystal": [46.2, 46.2, 46.2]}}, "HSE06": {"mean_conductivity_at_300_K_without_free_carriers_W_per_m_K": {"pure": 2510, "1e17 per cm³": 2490, "1e18 per cm³": 2340, "1e19 per cm³": 1600, "1e20 per cm³": 612, "1e21 per cm³": 217}, "defects_per_cm3_that_lower_it_by": {"a tenth": 1.5e+18, "half": 2e+19}, "with_1e20_defects_per_cm3": {"fall_at_300_K_percent": 76, "added_thermal_resistivity_at_300_K_m_K_per_kW": 1.2, "conductivity_at_300_K_with_part_of_the_scattering_W_per_m_K": {"the change of mass alone": 1730, "the change of the bonds alone": 652}, "other_conductivities_W_per_m_K": {"at 200 K": {"pure": 5440, "with_defects": 1170}, "at 400 K": {"pure": 1700, "with_defects": 507}, "at 600 K": {"pure": 1060, "with_defects": 439}, "with boundaries that limit free paths to 20 nm, at 300 K": {"pure": 79.3, "with_defects": 63.0}, "with boundaries that limit free paths to 100 nm, at 300 K": {"pure": 323, "with_defects": 165}, "with boundaries that limit free paths to 1000 nm, at 300 K": {"pure": 1300, "with_defects": 311}}, "below_which_half_of_the_heat_is_carried_by_relaxation_times_at_300_K": {"frequency_THz": {"pure": 14}, "free_path_nm": {"pure": 580}}, "mean_scattering_rates_of_phonons_at_300_K_per_ns": {"4 THz": {"by_the_defects": 0.71, "by_their_mass_alone": 0.014, "by_their_bonds_alone": 0.6, "in_the_pure_crystal": 3.3}, "6 THz": {"by_the_defects": 12, "by_their_mass_alone": 0.078, "by_their_bonds_alone": 4.5, "in_the_pure_crystal": 6.9}, "8 THz": {"by_the_defects": 130, "by_their_mass_alone": 0.28, "by_their_bonds_alone": 140, "in_the_pure_crystal": 11}, "12 THz": {"by_the_defects": 160, "by_their_mass_alone": 2.2, "by_their_bonds_alone": 120, "in_the_pure_crystal": 17}, "16 THz": {"by_the_defects": 130, "by_their_mass_alone": 15, "by_their_bonds_alone": 140, "in_the_pure_crystal": 19}, "24 THz": {"by_the_defects": 120, "by_their_mass_alone": 25, "by_their_bonds_alone": 130, "in_the_pure_crystal": 38}}}, "lowest_resonance": {"frequency_THz": 7.2}, "the_guest's_neighbours": [{"to": "1 C", "distance_Å": 1.33, "stretching_constant_eV_per_Å2": 31.7}, {"to": "3 C", "distance_Å": 2.0, "stretching_constant_eV_per_Å2": 9.0}], "C's_neighbours_in_the_pure_crystal": [{"to": "4 C", "distance_Å": 1.53, "stretching_constant_eV_per_Å2": 15.6}], "principal_stiffnesses_against_moving_that_atom_alone_eV_per_Å2": {"F": [9.8, 9.8, 51.3], "C in the pure crystal": [48.9, 48.9, 48.9]}}, "PBEsol": {"mean_conductivity_at_300_K_without_free_carriers_W_per_m_K": {"pure": 2220, "1e17 per cm³": 2210, "1e18 per cm³": 2080, "1e19 per cm³": 1460, "1e20 per cm³": 570, "1e21 per cm³": 202}, "defects_per_cm3_that_lower_it_by": {"a tenth": 1.7e+18, "half": 2.2e+19}, "with_1e20_defects_per_cm3": {"fall_at_300_K_percent": 74, "added_thermal_resistivity_at_300_K_m_K_per_kW": 1.3, "conductivity_at_300_K_with_part_of_the_scattering_W_per_m_K": {"the change of mass alone": 1540, "the change of the bonds alone": 608}, "other_conductivities_W_per_m_K": {"at 200 K": {"pure": 4770, "with_defects": 1090}, "at 400 K": {"pure": 1510, "with_defects": 472}, "at 600 K": {"pure": 934, "with_defects": 403}, "with boundaries that limit free paths to 20 nm, at 300 K": {"pure": 79.5, "with_defects": 63.1}, "with boundaries that limit free paths to 100 nm, at 300 K": {"pure": 319, "with_defects": 163}, "with boundaries that limit free paths to 1000 nm, at 300 K": {"pure": 1210, "with_defects": 305}}, "below_which_half_of_the_heat_is_carried_by_relaxation_times_at_300_K": {"frequency_THz": {"pure": 14}, "free_path_nm": {"pure": 490}}, "mean_scattering_rates_of_phonons_at_300_K_per_ns": {"4 THz": {"by_the_defects": 0.69, "by_their_mass_alone": 0.016, "by_their_bonds_alone": 0.6, "in_the_pure_crystal": 4.1}, "6 THz": {"by_the_defects": 8.1, "by_their_mass_alone": 0.088, "by_their_bonds_alone": 4.1, "in_the_pure_crystal": 8.2}, "8 THz": {"by_the_defects": 250, "by_their_mass_alone": 0.32, "by_their_bonds_alone": 54, "in_the_pure_crystal": 13}, "12 THz": {"by_the_defects": 150, "by_their_mass_alone": 2.6, "by_their_bonds_alone": 130, "in_the_pure_crystal": 19}, "16 THz": {"by_the_defects": 130, "by_their_mass_alone": 17, "by_their_bonds_alone": 140, "in_the_pure_crystal": 22}, "24 THz": {"by_the_defects": 120, "by_their_mass_alone": 24, "by_their_bonds_alone": 120, "in_the_pure_crystal": 42}}}, "lowest_resonance": {"frequency_THz": 7.6}, "the_guest's_neighbours": [{"to": "1 C", "distance_Å": 1.35, "stretching_constant_eV_per_Å2": 24.1}, {"to": "3 C", "distance_Å": 2.0, "stretching_constant_eV_per_Å2": 8.1}], "C's_neighbours_in_the_pure_crystal": [{"to": "4 C", "distance_Å": 1.54, "stretching_constant_eV_per_Å2": 14.2}], "principal_stiffnesses_against_moving_that_atom_alone_eV_per_Å2": {"F": [9.6, 9.6, 41.6], "C in the pure crystal": [45.1, 45.1, 45.1]}}}, "agreement": "At 300 K, 1e20 of these defects per cm³ lower the mean conductivity by 75% in r²SCAN, 76% in HSE06 and 74% in PBEsol. So the methods agree closely on the added resistivity, whose largest value is 1.10 times the smallest. Beside that of the C that it replaces, the guest's mean stiffness is 53% lower in r²SCAN, 52% lower in HSE06 and 55% lower in PBEsol. In every method the change of the bonds alone scatters more than that of mass. The lowest resonance is at 7.0 THz in r²SCAN, 7.2 THz in HSE06 and 7.6 THz in PBEsol.", "structure": {"host": {"cell_in_Å": {"r²SCAN": {"a": 3.561}, "HSE06": {"a": 3.543}, "PBEsol": {"a": 3.555}}, "sites_in_r²SCAN": [["C", "8a", 0.125, 0.125, 0.125]], "origin_choice": 2, "starting_structure": "a measured one from the Crystallography Open Database"}, "the_guest's_place_in_r²SCAN_as_fractions_of_the_cell": [0.049, 0.201, 0.201], "nearby_atoms_in_r²SCAN_in_Å_from_the_guest_with_x_along_a_and_y_in_the_plane_of_a_and_b": [["F", 0.0, 0.0, 0.0], ["C", -0.77, 0.77, 0.77], ["C", 1.33, -1.33, 0.74], ["C", 1.33, 0.74, -1.33], ["C", -0.74, -1.33, -1.33], ["C", 0.24, 1.56, 1.56], ["C", -1.56, -0.24, 1.56], ["C", -1.56, 1.56, -0.24], ["C", -1.5, -2.06, -0.3], ["C", 2.06, 1.5, -0.3], ["C", 0.3, 1.5, -2.06], ["C", -1.5, -0.3, -2.06], ["C", 0.3, -2.06, 1.5], ["C", 2.06, -0.3, 1.5], ["C", 1.15, 0.61, 2.39], ["C", -0.61, -1.15, 2.39], ["C", 1.15, 2.39, 0.61], ["C", -2.39, -1.15, 0.61], ["C", -0.61, 2.39, -1.15], ["C", -2.39, 0.61, -1.15]]}, "notes": {"on all the methods": ["These values are for this defect alone, spread at random, with no clusters or precipitates. The higher concentrations may be far more than the crystal can dissolve.", "A charged defect comes with free carriers or with other defects that balance its charge, and their own scattering is left out, as is any heat that carriers conduct. For a shallow dopant, the free carriers can scatter more than the dopant does.", "Scattering by the defect's spin, or by its hopping between equivalent distortions, is left out.", "Spin–orbit coupling is left out.", "In r²SCAN, the added resistivity at 1e20 per cm³ changes by 1% without the finest mesh of wavevectors, by relaxation times, and by 1% if the second neighbours' own force constants come from the strain alone.", "In the small supercell, one k-point leaves a force of up to 0.28 eV/Å in r²SCAN on the structure that was relaxed with several. So the defect feels its periodic images strongly there, and the other methods' differences from r²SCAN are less sure.", "The pure crystal's own force constants and scattering rates were calculated once beforehand, in 65 core-hours, which the runs below leave out.", "VASP prints its BRMIX warning once in a charged cell's first, rough run, since that starts from neutral atoms' density. That one is harmless."]}, "run_times": ["r²SCAN relaxation in VASP, 2 runs (64 to 216 atoms): 404 to 430 s each on 32 vCPUs (AMD EPYC, Intel Xeon).", "r²SCAN relaxation in VASP (64 atoms): 37 s on 16 vCPUs (AMD EPYC).", "r²SCAN force constants in VASP (64 atoms): 942 s on 16 vCPUs (AMD EPYC).", "the change in the force constants, and the supercell's stability, 4 runs: 2 to 3 s each on 4 vCPUs (AMD EPYC).", "r²SCAN force constants in VASP, 5 runs (216 atoms): 745 to 1,617 s each on 32 vCPUs (AMD EPYC, Intel Xeon).", "the T-matrix, and the Boltzmann equation in phono3py, 3 runs: 440 to 519 s each on 16 vCPUs (AMD EPYC).", "the scattering's phase shifts, for any resonances, 3 runs: 77 to 98 s each on 16 vCPUs (AMD EPYC).", "HSE06 relaxation in VASP (64 atoms): 240 s on 16 vCPUs (AMD EPYC).", "HSE06 single point, with the orbitals' phases, in VASP (64 atoms): 139 s on 16 vCPUs (AMD EPYC).", "HSE06 force constants in VASP (64 atoms): 2,406 s on 16 vCPUs (AMD EPYC).", "PBEsol relaxation in VASP (64 atoms): 40 s on 16 vCPUs (Intel Xeon).", "PBEsol force constants in VASP (64 atoms): 319 s on 16 vCPUs (AMD EPYC)."]}